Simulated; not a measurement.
{"film": "amorphous In–Sn oxide (In:Sn = 9:1)", "defect": "one added H", "series": "Added H atoms in amorphous In–Sn oxide (In:Sn = 9:1), from site to site", "method": "Plane-wave PAW DFT in our DFT code, at the one k-point (¼, ¼, ¼) and at the film's own fixed lattice. r²SCAN found the structures, with the middle of a smooth cutoff at 330 eV in the searches and then at 540 eV. HSE06, DD-PBE0 and HISS are single points at those structures, at 510 eV. DD-PBE0 has 1/ε∞ = 0.242 of exact exchange, by the film's calculated ε∞, and HISS is a double range-separated hybrid. An even number of electrons was relaxed without spin, and then tested for a lower magnetic state in r²SCAN, but in the hybrids only at saddles with a narrow gap. \"HSE06, relaxed\" is no single point, but has each structure converged again in HSE06. At each charge DFT relaxed starting structures about the site, and for a full shell that stayed there a learned potential proposed more. The lowest form at the site was taken, which needn't be the lowest in the cell. Where hops were searched, it then settled, step by step, into any lower minimum that it reaches with its electrons kept, either over less than 0.2 eV or, if that minimum is no hop away, by a way no higher than its lowest hop. Values are for the settled form unless they say otherwise. H was searched throughout one sphere, of radius 3.5 Å about an O, so its forms lie at different places. At +1 it's a hydroxyl. At −1 it was searched as H⁻ on metal, and separately as a hydroxyl beside two electrons that metals trap within 4.2 Å of the H, and a level takes the lower of those in each method unless it says otherwise. That second search mostly began by drawing two metals together as the O between them made way, or by making room for a lone pair on any Sn, Sb or Ge. It had no learned potential, hops or settling, so how fast its form arises is unknown, and charge 0 wasn't started from it. A hop moves an O or H by over 1.5 Å to another site, or changes what an H is bonded to. It keeps any trapped electrons at every minimum and saddle on its way, and in r²SCAN has a barrier back of at least 0.15 eV. Its barrier is r²SCAN's highest saddle over the start, with no zero-point energy or correction for images. Where it has several, those within 0.1 eV of that one were tested too, and some lower ones, as where its prefactor is large. Its rate adds the waiting time over any of them that lengthens the wait by a quarter or more in some method. An untested one may still be the slowest. A rate is along that one way, and counts no time in any minimum but the start. A hop's end may fall further. A single hop may be undone, so these aren't the activation energies of diffusion. Climbing-image nudged elastic bands (NEBs) ran towards the likeliest neighbouring minima. A saddle was sought at each hump, and any that converged was relaxed down both sides, until saddles, or NEBs with no hump, joined the two ends, or a few rounds had run. The lowest hops found are given, with each sort of end in turn. Rates are from harmonic transition-state theory with quantum modes and no thermal expansion, times Skodje and Truhlar's tunnelling factor for a parabolic barrier. A prefactor is one saddle's rate divided by exp(−barrier/kT), so it includes the zero-point energy, which the barrier leaves out. Every method's rate has r²SCAN's prefactor, in which any other mode within 15 cm⁻¹ of zero counts as 15. The modes are the whole cell's, at the lower cutoff. Structures and charges are r²SCAN's. A metal counts as bonded to O and to H within 2.65 and 2.45 Å for In and 2.6 and 2.35 Å for Sn. A bond to O is broken or made if it passes that by 0.15 Å on both sides. Coordinates are in Å from the O, the vacant site, the H or the middle of two H.", "film's_making": "The film is modelled by 6 cubic and periodic cells of 153 atoms, with no surface and no hydrogen of their own. They're fully oxidised (In at +3, Sn at +4), so no cation dopes them, and they have no carriers. A learned potential cooled each from a melt, at 30 K/ps from 1,900 to 700 K, at no pressure. Its cations began mixed at random, and cells so small can't show whether they would separate. 6 more of this film's cells were dropped for beginning to crystallise. r²SCAN relaxed the cells to zero pressure, though a cube keeps a shear stress, mostly of 1 to 2 GPa, and aged them: it put a vacancy (neutral, and +2) or a proton at each O, or a hydride beside each metal atom, relaxed, undid that and relaxed again, and kept forms that were over 0.04 eV lower with no O–O or metal–metal bond. A wider search can still find lower ones. A sputtered or ALD film isn't made so, and its structure may differ.", "known_errors": "A random sample of defects was repeated, across some tens of amorphous oxides of In or Sn with various other cations. At the same structures, 55 r²SCAN barriers differed in VASP by 0.04 eV (root mean square; 5% of their mean). Against the RPA at the same structures, 227 barriers differed by 14% of their mean in r²SCAN, 8% in HSE06, 7% in DD-PBE0 and 18% in HISS (root mean squares). On average r²SCAN's were 7% lower, and HISS's 7% higher. The following tests are of the same methods in amorphous In–Ga–Zn oxides, and not in this film. At 34 sites r²SCAN's search was repeated with twice the effort and another seed. Of their 50 lowest barriers, 37 stayed within 0.05 eV. The rest moved by a median of 24%, and three several-fold, mostly as the defect began in another form. At the full cutoff and with opposite finite differences, 12 hops' r²SCAN prefactors moved by 0.08 of a decade (root mean square; 20%), but the harmonic approximation itself wasn't tested. Converged again in cells eight times as large, in r²SCAN at the lower cutoff, 61 barriers moved by 0.10 eV (root mean square; 12% of their mean), and most where the defect rearranges the film widely. Nine more had saddles whose filled level lay over r²SCAN's conduction edge or within 0.3 eV of it, and at least four of those ionised. Even with their electrons kept at the defect, the nine fell by 25% on average (17% in HSE06 at those structures), and two by over 75%. ", "lab_check": "Nothing that this method gives for defects in this film has been checked against measurements. Against six measured amorphous oxides with Sn or Mg, HSE06's gaps were on average 31% too narrow, and HISS's and DD-PBE0's 12 and 15% off (root mean squares). What follows is of the same method in oxides of In, Ga and Zn alone. We found no measurement of single hops in a film, or of H⁻'s, so only H⁺'s long-range diffusion was tested. For H⁺ in crystalline In₂O₃, HSE06's diffusivity at 450 °C was 6 times the measured one, within our bar of 30 times, but its activation energy was 44% (0.21 eV) too high, which misses our bar of 25%. In amorphous InGaZnO₄, HSE06's diffusivity (a geometric mean of eight cells) was off from four measured ones by a factor of 12 (from the logarithms' root mean square), within the bar of 30, being about 12 times too low at 100 °C and 19 times too high at 400. Its activation energy was 54% (0.44 eV) over the slope through those four, which misses the bar of 25%, and the other methods' were 46 to 68% over. The search was widened after the first comparison, in which HSE06 had a factor of 14 and 61%. The four are from one study, by way of a later paper's figure, of films rich in H whose ratio we took to be 1:1:1, and don't lie on one line: deuterium's slope up to 200 °C is 0.89 eV, and H's from 300 °C is 1.29. In crystalline ZnO, where we set no bar as measured slopes disagree, HSE06's diffusivity at 300 °C was about 85 times two measured ones, which traps may lower. Models of films' anneals and transistors' drift that were built on like calculations have missed their tests against measurements.", "cell": {"atoms": "In54 Sn6 O93", "side_Å": 12.66, "film's_density_g/cm³": 6.94}, "site": "cell 3, site 68, an O that was chosen at random, apart from its cell's others", "charges": [{"charge": "+1", "start": {"hydrogen_is": "a hydroxyl", "hydrogen": [{"nearest_O_Å": 0.98, "next_O_Å": 1.91, "between_those_O_Å": 2.86, "nearest_O's_metals": "In at 2.16 Å (6 O), In at 2.27 Å (6 O)", "Bader_charge_e": 0.6}]}, "search": "45 relaxations at neighbouring places, 75 NEBs and 93 saddles, after pooling with another search in this cell", "hops": [{"hop": "the proton moves to another O", "saddles_on_the_way": 3, "at_the_highest": "a rearrangement on the way", "H_moves_Å": [3.34], "film's_change": {"furthest_move": "In by 1.30 Å", "move_over_0.5_Å": "4 In and 8 O", "bonds_broken": "10 In–O", "bonds_made": "7 In–O"}, "saddle": {"its_unstable_mode_moves_most": "In", "hydrogen": [{"nearest_O_Å": 0.99, "next_O_Å": 1.91, "between_those_O_Å": 2.86, "nearest_O's_metals": "In at 2.18 Å (6 O), In at 2.36 Å (5 O), In at 2.40 Å (6 O)", "Bader_charge_e": 0.6}], "moving_O's_metals": "In at 2.05 Å (5 O), In at 2.09 Å (6 O), In at 2.12 Å (4 O)", "atoms_within_3.5_Å_of_the_moving_O_xyz": "O 0.00 0.00 0.00; In 0.56 0.99 1.70; In 0.18 1.06 -1.79; In 0.36 -2.06 0.34; O -0.55 -0.53 2.65; O -1.15 -0.46 -2.61; O 1.92 -1.54 1.60; In -2.46 -0.60 1.50; O -1.75 2.11 -1.08; O -2.69 -1.41 -0.38; O 3.02 0.82 0.02; O 1.78 -0.15 -2.68; O -2.40 1.47 1.64; O 0.33 3.20 0.91; O 0.73 -2.87 -1.56; In -3.00 0.05 -1.79", "imaginary_wavenumber_cm⁻¹": 58}, "end": {"hydrogen_is": "a hydroxyl", "hydrogen": [{"nearest_O_Å": 0.994, "next_O_Å": 1.83, "between_those_O_Å": 2.81, "nearest_O's_metals": "Sn at 2.16 Å (6 O), In at 2.21 Å (6 O), In at 2.65 Å (5 O)", "Bader_charge_e": 0.6}]}, "end_over_the_start_eV": {"r²SCAN": 0.26, "HSE06": 0.11, "DD-PBE0": 0.11, "HISS": -0.03, "HSE06, relaxed": 0.1}, "barrier_eV": {"r²SCAN": 0.58, "HSE06": 0.46, "DD-PBE0": 0.47, "HISS": 0.38, "HSE06, relaxed": 0.46}, "barrier's_range_across_methods": {"eV": 0.2, "percent_of_their_mean": 42}, "zero-point_change_eV": 0.03, "other_saddles_that_slow_it": [{"over_r²SCAN's_highest_eV": {"r²SCAN": -0.02, "HSE06": 0.08, "DD-PBE0": 0.08, "HISS": 0.13}, "imaginary_wavenumber_cm⁻¹": 521, "zero-point_change_eV": -0.03, "prefactor_THz": {"100 °C": 29.0, "250 °C": 26.0, "400 °C": 26.0}}], "rates": {"100 °C": {"prefactor_THz": 3.8, "log10_of_the_rate_per_second": {"r²SCAN": 4.7, "HSE06": 5.9, "DD-PBE0": 5.9, "HISS": 6.5, "HSE06, relaxed": 6.0}, "range_in_decades": 1.8, "H's_rate_over_D's": 1.0}, "250 °C": {"prefactor_THz": 4.5, "log10_of_the_rate_per_second": {"r²SCAN": 7.0, "HSE06": 7.9, "DD-PBE0": 7.9, "HISS": 8.4, "HSE06, relaxed": 7.9}, "range_in_decades": 1.4, "H's_rate_over_D's": 1.0}, "400 °C": {"prefactor_THz": 4.8, "log10_of_the_rate_per_second": {"r²SCAN": 8.3, "HSE06": 9.0, "DD-PBE0": 8.9, "HISS": 9.4, "HSE06, relaxed": 9.0}, "range_in_decades": 1.1, "H's_rate_over_D's": 1.0}}, "notes": ["Its rates, and H's over D's (in r²SCAN), count the other saddle given too, while the barrier and the prefactor beside them are those of r²SCAN's highest alone. A height over it is from single points at both saddles, as the search left them, with spin tested only at a narrow gap. Relaxed HSE06 takes HSE06's."]}, {"hop": "the proton moves to another O", "saddles_on_the_way": 1, "H_moves_Å": [2.27], "film's_change": {"furthest_move": "In by 0.67 Å", "move_over_0.5_Å": "1 In", "bonds_broken": "3 In–O", "bonds_made": "1 In–O"}, "saddle": {"its_unstable_mode_moves_most": "H", "hydrogen": [{"nearest_O_Å": 1.14, "next_O_Å": 1.38, "between_those_O_Å": 2.49, "nearest_O's_metals": "In at 2.11 Å (6 O), In at 2.20 Å (6 O), In at 2.41 Å (6 O)", "Bader_charge_e": 0.59}], "atoms_within_3.5_Å_of_the_moving_H_xyz": "H 0.00 0.00 0.00; O 0.27 -0.17 1.09; O 0.02 0.42 -1.31; In 1.28 1.80 -0.46; In 1.20 -1.33 -1.72; O -0.21 -2.46 -0.45; In -0.76 -1.91 1.70; O 2.57 -0.02 -0.73; O -0.25 2.60 0.74; In -1.00 1.26 2.18; In 2.63 -0.45 1.43; O -2.75 1.16 0.86; O -2.52 -0.88 -1.73; O 2.62 1.79 1.27; In -1.90 2.86 -0.48", "imaginary_wavenumber_cm⁻¹": 583}, "end": {"hydrogen_is": "a hydroxyl", "hydrogen": [{"nearest_O_Å": 0.97, "next_O_Å": 2.35, "between_those_O_Å": 2.76, "nearest_O's_metals": "In at 2.11 Å (6 O), In at 2.27 Å (6 O), In at 2.35 Å (6 O)", "Bader_charge_e": 0.56}]}, "end_over_the_start_eV": {"r²SCAN": 0.75, "HSE06": 0.7, "DD-PBE0": 0.71, "HISS": 0.64, "HSE06, relaxed": 0.7}, "barrier_eV": {"r²SCAN": 1.42, "HSE06": 1.45, "DD-PBE0": 1.45, "HISS": 1.54, "HSE06, relaxed": 1.44}, "barrier's_range_across_methods": {"eV": 0.12, "percent_of_their_mean": 8}, "zero-point_change_eV": -0.1, "rates": {"100 °C": {"prefactor_THz": 120.0, "log10_of_the_rate_per_second": {"r²SCAN": -5.1, "HSE06": -5.5, "DD-PBE0": -5.5, "HISS": -6.8, "HSE06, relaxed": -5.4}, "range_in_decades": 1.6, "H's_rate_over_D's": 3.2}, "250 °C": {"prefactor_THz": 47.0, "log10_of_the_rate_per_second": {"r²SCAN": 0.0, "HSE06": -0.3, "DD-PBE0": -0.3, "HISS": -1.2, "HSE06, relaxed": -0.2}, "range_in_decades": 1.1, "H's_rate_over_D's": 2.3}, "400 °C": {"prefactor_THz": 28.0, "log10_of_the_rate_per_second": {"r²SCAN": 2.8, "HSE06": 2.6, "DD-PBE0": 2.6, "HISS": 1.9, "HSE06, relaxed": 2.6}, "range_in_decades": 0.9, "H's_rate_over_D's": 2.0}}}, {"hop": "the proton moves to another O", "saddles_on_the_way": 2, "H_moves_Å": [1.97], "film's_change": {"furthest_move": "In by 1.24 Å", "move_over_0.5_Å": "5 In and 4 O", "bonds_broken": "8 In–O", "bonds_made": "5 In–O"}, "saddle": {"its_unstable_mode_moves_most": "H", "hydrogen": [{"nearest_O_Å": 1.177, "next_O_Å": 1.29, "between_those_O_Å": 2.38, "nearest_O's_metals": "In at 2.14 Å (6 O), Sn at 2.19 Å (6 O), In at 2.53 Å (6 O), In at 2.59 Å (6 O)", "Bader_charge_e": 0.59}], "atoms_within_3.5_Å_of_the_moving_H_xyz": "H 0.00 0.00 0.00; O -0.52 -0.15 1.04; O -0.03 0.48 -1.20; Sn -1.78 1.12 -0.21; O 1.96 -1.37 -0.34; In 2.02 -0.36 1.46; O 1.78 1.67 0.84; In -0.80 -2.23 1.43; In -1.16 -1.56 -2.00; In 0.98 2.50 -0.92; O -0.82 2.72 0.60; In 1.99 -0.50 -2.18; O -2.75 -0.39 -1.22; O -0.64 -2.92 -0.55; O 1.32 -2.28 2.17", "imaginary_wavenumber_cm⁻¹": 974}, "end": {"hydrogen_is": "a hydroxyl", "hydrogen": [{"nearest_O_Å": 0.988, "next_O_Å": 1.76, "between_those_O_Å": 2.66, "nearest_O's_metals": "Sn at 2.12 Å (6 O), In at 2.30 Å (6 O), In at 2.54 Å (6 O), In at 2.63 Å (6 O)", "Bader_charge_e": 0.59}]}, "end_over_the_start_eV": {"r²SCAN": 0.82, "HSE06": 0.67, "DD-PBE0": 0.67, "HISS": 0.56, "HSE06, relaxed": 0.66}, "barrier_eV": {"r²SCAN": 1.47, "HSE06": 1.32, "DD-PBE0": 1.33, "HISS": 1.26, "HSE06, relaxed": 1.32}, "barrier's_range_across_methods": {"eV": 0.21, "percent_of_their_mean": 15}, "zero-point_change_eV": -0.1, "rates": {"100 °C": {"prefactor_THz": 1700.0, "log10_of_the_rate_per_second": {"r²SCAN": -4.6, "HSE06": -2.6, "DD-PBE0": -2.7, "HISS": -1.8, "HSE06, relaxed": -2.6}, "range_in_decades": 2.8, "H's_rate_over_D's": 4.8}, "250 °C": {"prefactor_THz": 570.0, "log10_of_the_rate_per_second": {"r²SCAN": 0.6, "HSE06": 2.0, "DD-PBE0": 1.9, "HISS": 2.6, "HSE06, relaxed": 2.1}, "range_in_decades": 2.0, "H's_rate_over_D's": 3.0}, "400 °C": {"prefactor_THz": 330.0, "log10_of_the_rate_per_second": {"r²SCAN": 3.5, "HSE06": 4.6, "DD-PBE0": 4.6, "HISS": 5.1, "HSE06, relaxed": 4.7}, "range_in_decades": 1.5, "H's_rate_over_D's": 2.4}}}, {"hop": "the proton moves to another O", "saddles_on_the_way": 2, "H_moves_Å": [2.97], "film's_change": {"furthest_move": "In by 1.31 Å", "move_over_0.5_Å": "3 In and 6 O", "bonds_broken": "9 In–O", "bonds_made": "5 In–O"}, "saddle": {"its_unstable_mode_moves_most": "H", "hydrogen": [{"nearest_O_Å": 1.237, "next_O_Å": 1.24, "between_those_O_Å": 2.45, "nearest_O's_metals": "In at 2.11 Å (6 O), In at 2.13 Å (5 O), In at 2.23 Å (6 O)", "Bader_charge_e": 0.59}], "atoms_within_3.5_Å_of_the_moving_H_xyz": "H 0.00 0.00 0.00; O 1.08 -0.48 -0.38; O -0.93 0.42 0.71; In 1.65 0.38 1.48; O -0.48 1.56 -1.69; In -1.34 -1.54 1.39; O -1.09 -2.32 -0.57; In 1.33 0.38 -2.29; O 0.83 -1.52 2.11; Sn -2.04 1.77 -0.41; In -1.74 -1.06 -2.02; O 1.36 2.40 0.81; In 1.27 -2.67 -0.06; O 0.03 -1.24 -3.02; In 0.59 3.28 -0.92; O -3.18 0.30 -1.40", "imaginary_wavenumber_cm⁻¹": 1085}, "end": {"hydrogen_is": "a hydroxyl", "hydrogen": [{"nearest_O_Å": 0.985, "next_O_Å": 1.85, "between_those_O_Å": 2.78, "nearest_O's_metals": "In at 2.15 Å (6 O), In at 2.24 Å (6 O), In at 2.28 Å (6 O)", "Bader_charge_e": 0.58}]}, "end_over_the_start_eV": {"r²SCAN": 0.92, "HSE06": 0.82, "DD-PBE0": 0.83, "HISS": 0.77, "HSE06, relaxed": 0.81}, "barrier_eV": {"r²SCAN": 1.66, "HSE06": 1.59, "DD-PBE0": 1.6, "HISS": 1.61, "HSE06, relaxed": 1.59}, "barrier's_range_across_methods": {"eV": 0.07, "percent_of_their_mean": 5}, "zero-point_change_eV": -0.11, "rates": {"100 °C": {"prefactor_THz": 3100.0, "log10_of_the_rate_per_second": {"r²SCAN": -7.0, "HSE06": -6.0, "DD-PBE0": -6.1, "HISS": -6.3, "HSE06, relaxed": -6.0}, "range_in_decades": 1.0, "H's_rate_over_D's": 5.6}, "250 °C": {"prefactor_THz": 870.0, "log10_of_the_rate_per_second": {"r²SCAN": -1.1, "HSE06": -0.4, "DD-PBE0": -0.5, "HISS": -0.6, "HSE06, relaxed": -0.4}, "range_in_decades": 0.7, "H's_rate_over_D's": 3.2}, "400 °C": {"prefactor_THz": 470.0, "log10_of_the_rate_per_second": {"r²SCAN": 2.2, "HSE06": 2.7, "DD-PBE0": 2.7, "HISS": 2.6, "HSE06, relaxed": 2.8}, "range_in_decades": 0.6, "H's_rate_over_D's": 2.5}}}], "notes": ["The search ended while the defect was still finding lower forms, so few of this one's hops were tried."]}, {"charge": "−1", "start": {"hydrogen_is": "H on metal", "hydrogen": [{"nearest_O_Å": 2.489, "its_metals": "In at 1.76 Å (4 O), In at 1.97 Å (5 O)", "Bader_charge_e": -0.43}]}, "search": "43 relaxations at neighbouring places, 20 NEBs and 27 saddles", "ionising": "It can give electrons to the conduction band, as it becomes a hydroxyl. In r²SCAN the lowest such way found has its top 1.01 eV over the start. That is only an upper bound, and has no rate, since the band lies well over its true edge at this k-point.", "hops": [{"hop": "H moves among the metals", "saddles_on_the_way": 2, "at_the_highest": "a rearrangement on the way", "H_moves_Å": [2.61], "film's_change": {"furthest_move": "O by 1.86 Å", "move_over_0.5_Å": "7 O and 2 In", "bonds_broken": "6 In–O", "bonds_made": "6 In–O"}, "saddle": {"its_unstable_mode_moves_most": "O", "hydrogen": [{"nearest_O_Å": 2.328, "its_metals": "In at 1.85 Å (5 O), In at 1.99 Å (5 O)", "Bader_charge_e": -0.42}], "moving_O's_metals": "In at 2.01 Å (6 O), In at 2.05 Å (5 O), In at 2.12 Å (5 O)", "atoms_within_3.5_Å_of_the_moving_O_xyz": "O 0.00 0.00 0.00; In -0.20 -1.99 -0.21; In 0.19 1.56 -1.31; In 0.66 1.01 1.74; H 1.37 1.87 0.26; O -2.28 -1.44 0.16; O -0.02 -0.71 2.69; O -1.38 0.49 -2.39; O 2.13 -1.67 0.76; O -1.44 1.58 2.26; In -2.32 -0.47 2.08; O -1.16 2.92 -0.42; O 1.15 -2.43 -1.76; O 2.10 1.21 -2.12", "imaginary_wavenumber_cm⁻¹": 49}, "end": {"hydrogen_is": "H on metal", "hydrogen": [{"nearest_O_Å": 2.21, "its_metals": "In at 1.82 Å (5 O), In at 1.83 Å (4 O), In at 2.42 Å (6 O)", "Bader_charge_e": -0.43}]}, "end_over_the_start_eV": {"r²SCAN": 0.16, "HSE06": 0.21, "DD-PBE0": 0.2, "HISS": 0.28, "HSE06, relaxed": 0.25}, "barrier_eV": {"r²SCAN": 0.91, "HSE06": 0.81, "DD-PBE0": 0.82, "HISS": 0.81}, "barrier's_range_across_methods": {"eV": 0.1, "percent_of_their_mean": 12}, "zero-point_change_eV": 0.02, "rates": {"100 °C": {"prefactor_THz": 0.71, "log10_of_the_rate_per_second": {"HSE06": 0.9, "DD-PBE0": 0.8, "HISS": 0.9}, "range_in_decades": 0.1, "H's_rate_over_D's": 1.0}, "250 °C": {"prefactor_THz": 0.78, "log10_of_the_rate_per_second": {"HSE06": 4.0, "DD-PBE0": 4.0, "HISS": 4.1}, "range_in_decades": 0.1, "H's_rate_over_D's": 1.0}, "400 °C": {"prefactor_THz": 0.81, "log10_of_the_rate_per_second": {"HSE06": 5.8, "DD-PBE0": 5.8, "HISS": 5.8}, "range_in_decades": 0.0, "H's_rate_over_D's": 1.0}}, "notes": ["At the saddle, in r²SCAN, the highest filled level lies over the conduction edge or within 0.3 eV of it, so in a larger cell the band may take its electrons.", "At the saddle, a run in relaxed HSE06 failed."]}, {"hop": "H moves among the metals, but ends on the same ones", "saddles_on_the_way": 3, "H_moves_Å": [1.76], "film's_change": {"furthest_move": "O by 2.16 Å", "move_over_0.5_Å": "7 O and 1 In", "bonds_broken": "7 In–O", "bonds_made": "7 In–O"}, "saddle": {"its_unstable_mode_moves_most": "H", "hydrogen": [{"nearest_O_Å": 2.142, "its_metals": "In at 1.87 Å (4 O), In at 1.87 Å (6 O), Sn at 2.20 Å (6 O)", "Bader_charge_e": -0.46}], "atoms_within_3.5_Å_of_the_moving_H_xyz": "H 0.00 0.00 0.00; In 0.28 -0.52 -1.77; In 0.77 -0.95 1.41; O -1.33 0.91 -1.41; Sn -0.01 2.19 -0.17; O 1.05 1.27 1.48; O 1.15 -1.98 -0.59; O -1.70 -0.39 1.71; O 1.55 1.90 -1.40; In -2.78 0.56 0.23; O -1.59 2.35 1.21; In -0.64 1.30 2.90; O -0.02 -2.82 1.86; O 3.43 -0.11 -0.30", "imaginary_wavenumber_cm⁻¹": 162}, "end": {"hydrogen_is": "H on metal", "hydrogen": [{"nearest_O_Å": 2.335, "its_metals": "In at 1.98 Å (4 O), In at 2.00 Å (5 O)", "Bader_charge_e": -0.48}]}, "end_over_the_start_eV": {"r²SCAN": 0.76, "HSE06": 0.81, "DD-PBE0": 0.81, "HISS": 0.96, "HSE06, relaxed": 0.85}, "barrier_eV": {"r²SCAN": 1.05, "HSE06": 1.1, "DD-PBE0": 1.1, "HISS": 1.26, "HSE06, relaxed": 1.14}, "barrier's_range_across_methods": {"eV": 0.21, "percent_of_their_mean": 19}, "zero-point_change_eV": -0.03, "rates": {"100 °C": {"prefactor_THz": 8.6, "log10_of_the_rate_per_second": {"r²SCAN": -1.3, "HSE06": -1.9, "DD-PBE0": -1.9, "HISS": -4.1, "HSE06, relaxed": -2.5}, "range_in_decades": 2.8, "H's_rate_over_D's": 1.0}, "250 °C": {"prefactor_THz": 8.2, "log10_of_the_rate_per_second": {"r²SCAN": 2.8, "HSE06": 2.3, "DD-PBE0": 2.4, "HISS": 0.8, "HSE06, relaxed": 1.9}, "range_in_decades": 2.0, "H's_rate_over_D's": 1.0}, "400 °C": {"prefactor_THz": 8.1, "log10_of_the_rate_per_second": {"r²SCAN": 5.0, "HSE06": 4.7, "DD-PBE0": 4.7, "HISS": 3.5, "HSE06, relaxed": 4.4}, "range_in_decades": 1.6, "H's_rate_over_D's": 1.0}}}]}], "note_on_the_runs": "A run of rough relaxations has up to four, with the time of all and the steps of the longest.", "run_times": ["rough r²SCAN relaxations of a search, in our DFT code, 25 runs (154 atoms): 193 to 1,862 s each on 4 vCPUs (AMD EPYC, Intel Xeon).", "rough r²SCAN bands, with their saddles and descents, in our DFT code, 95 runs (154 atoms): 198 to 10,307 s each on 4 vCPUs (AMD EPYC, Intel Xeon).", "r²SCAN saddle search and single point, in our DFT code, 8 runs (154 atoms): 190 to 728 s each on 8 vCPUs (AMD EPYC, Intel Xeon).", "a rough r²SCAN saddle and its descents, in our DFT code, 2 runs (154 atoms): 230 to 295 s each on 4 vCPUs (AMD EPYC).", "single points in HSE06, DD-PBE0, HISS, with the search for lower states, in our DFT code, 12 runs (154 atoms): 36 to 110 s each on one H100.", "HSE06 saddle search and single point, in our DFT code, 5 runs (154 atoms): 30 to 34 s each on one H100.", "r²SCAN relaxation and single point, in our DFT code, 6 runs (154 atoms): 155 to 505 s each on 8 vCPUs (AMD EPYC, Intel Xeon).", "HSE06 relaxation and single point, in our DFT code, 6 runs (154 atoms): 21 to 44 s each on one H100.", "the whole cell's rough r²SCAN force constants, by finite differences, in our DFT code, 12 runs (154 atoms): 142 to 238 s each on one H100.", "single points in r²SCAN, HSE06, DD-PBE0, HISS, with the search for lower states, in our DFT code, 8 runs (154 atoms): 37 to 139 s each on one H100."]}